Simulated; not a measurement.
{"formula": "CaYInBr6", "space_group": "P-31c", "property": "refractive index and optical absorption", "method": {"name": "r²SCAN+rVV10 by independent particles, moved to HSE06's gap, without excitons, local fields, phonons or spin–orbit coupling", "program": "dft", "known_error": "In our tests on 54 crystals with direct gaps over 1.2 eV, it missed the refractive index measured below the gap by 3% on average, while Abbe numbers were about a quarter too high, and absorption near the edge was often only half the measured."}, "notes": ["The onsets share the error of HSE06's gap. In our tests on 31 oxides and halides of Zn, Cd, Ga, In, Ge, Sn or Sb, HSE06's gap was nearly always narrower than the measured one, by 0.55 eV on average.", "The remaining notes are on the crystal's structure and ground state.", "The gap of a halide in r²SCAN+rVV10 is typically 25 to 35% too narrow, by our tests."], "values": {"refractive_index_at_long_wavelengths": 1.91, "electronic_permittivity": 3.63, "refractive_index_at_589_nm": 1.97, "birefringence_at_long_wavelengths": 0.006, "birefringence_at_589_nm": 0.004, "abbe_number": 18, "onset_of_direct_absorption_at_1_per_μm_eV": 4.0, "onset_above_band_gap_eV": 0.25, "onset_of_direct_absorption_at_10_per_μm_eV": 4.18, "direct_absorption_at_589_nm_per_μm": 0, "efficiency_of_an_ideal_solar_cell_0.5_μm_thick_by_direct_absorption_percent": 0.0}, "structure": {"cell": {"a": 7.354, "c": 13.579}, "sites": [["Ca", "2c", "1/3", "2/3", 0.25], ["Y", "2d", "2/3", "1/3", 0.25], ["In", "2b", 0, 0, 0], ["Br", "12i", 0.0087, 0.3742, 0.6304]], "relaxed_in": "r²SCAN+rVV10", "starting_structure": "a calculated one from the Alexandria database"}, "ground_state": {"method": "r²SCAN+rVV10", "program": "dft", "energy_above_hull_meV_per_atom": 23, "magnetic_order": "none"}, "notes_on_the_results": {"notes": ["Every transition is moved up by 0.59 eV, which makes the least direct gap 3.95 eV, as in HSE06. The band gap in HSE06 is 3.75 eV, and without phonons nothing is absorbed between the two.", "The transition across r²SCAN+rVV10's least direct gap, at Γ, is allowed: its Kane energy 2|p|²/m is 1.04 eV, as a mean over polarisations (1.6 across c and 0.00 along c). That is summed over the 2 transitions within about 0.03 eV of the lowest.", "Some polarisation reaches 1 per μm at 3.98 eV, and at 4.12 eV all of them do, a spread of 0.14 eV. By axis, it is first reached at 3.98 eV across c and 4.12 eV along c.", "Up to 11 eV, the mean ε₂, smoothed by 0.1 eV, has 5 peaks, of which the lowest in energy and the most prominent are 3.6 at 4.4 eV, 4.6 at 6.0 eV, 4.0 at 7.3 eV and 3.5 at 9.1 eV."]}, "run_times": {"this_property": ["HSE06 single point with band energies (18 atoms, 12 k-points, bands at 4 k-points): 46 s on 16 vCPUs (Intel Xeon).", "r²SCAN+rVV10 single point with independent-particle optics (18 atoms, 32 k-points, 204 bands, k·p interpolation between the k-points): 1.7 min on 4 vCPUs (Intel Xeon).", "r²SCAN+rVV10 single point with independent-particle optics (18 atoms, 32 k-points, 1 k-point for the optics, 64 empty bands): 45 s on 4 vCPUs (Intel Xeon).", "Together these used 22 vCPU-minutes."]}}